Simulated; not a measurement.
{"formula": "MgAl2TiO6", "space_group": "R3", "property": "point defect", "of": {"defect": "Nb on Ti's site"}, "method": {"name": "HSE06 supercell at one k-point, with the atoms held where r²SCAN left them after a search in PBEsol, and corrected for its size", "program": "VASP 6.6.1, with our DFT code for the band gap and the permittivities, and pydefect 0.10.1 for the correction"}, "notes": ["Charges from +1 to −1 were calculated, in a supercell of 80 atoms whose images lie 9.8 Å apart. There, at one mean-value k-point, away from Γ, VASP relaxed ten defect structures with PBEsol, and then, with r²SCAN, the best at each charge that the defect held. A relaxation stops, often at its first step in the second functional, once it is predicted to gain under 4 meV more in the first or 8 meV in the second, and that gain is counted. One that runs out of steps may have up to 50 meV left. The size correction (after Kumagai and Oba) uses a static permittivity of 13.8 to 15.0 by axis.", "Only the nearest neighbours are listed, so longer bonds may be left out.", "In such a compound of Ti, HSE06's gap may be too wide as well as too narrow, and the levels' depths err with it.", "The remaining notes are on the crystal's structure and ground state.", "In a wide-gap oxide of Ti, V, Nb, Ta, Mo or W, the gap in r²SCAN is typically 0 to 15% below the measured edge of absorption, by our tests."], "caution": "Some of these results are doubtful; see the notes after them.", "values": {"host_band_gap_eV": 5.24, "stable_charges": [1, 0], "transition_levels": [{"charges": "+1/0", "above_valence_band_eV": 4.2, "below_conduction_band_eV": 1.04}]}, "structure": {"cell": {"a": 4.918, "c": 13.263}, "sites": [["Mg", "3a", 0, 0, 0], ["Al", "3a", 0, 0, 0.2132], ["Al", "3a", 0, 0, 0.7088], ["Ti", "3a", 0, 0, 0.5036], ["O", "9b", 0.03, 0.3474, 0.7814], ["O", "9b", 0.0552, 0.7004, 0.2782]], "relaxed_in": "r²SCAN", "starting_structure": "a calculated one from the Alexandria database"}, "ground_state": {"method": "r²SCAN", "program": "our DFT code", "energy_above_hull_meV_per_atom": 46, "magnetic_order": "none"}, "notes_on_the_results": {"notes": ["VASP then ran HSE06 on two of the defect's structures and on the perfect cell, with the atoms held. Those are the states that were stable in r²SCAN or might become so, with any other spin that lay lowest in PBEsol but that neither of the two could hold, and the hybrid hasn't tested any other charge. The valence-band top is the perfect cell's highest level, moved by r²SCAN's step from its k-point to the true top, and the gap of 5.2 eV is HSE06's by our DFT code.", "As the Fermi level rises through the gap, the defect's charge goes from +1 to 0. (+1/0) lies 4.20 eV above the valence-band top and 1.04 eV below the conduction-band bottom. No negative state was found to be stable in the gap.", "Counting from the valence-band top, the study from r²SCAN's energies, in the same gap, has (+1/0) at 4.27 eV.", "At a charge of +1, it has 6 O at 1.93 to 2.09 Å, where Ti had 6 O at 1.90 to 2.04 Å. At a charge of 0, with one unpaired electron and 89% of the atoms' spin on one Nb, it has 6 O at 1.98 to 2.14 Å, where Ti had 6 O at 1.90 to 2.04 Å.", "Where Nb has a partly filled d or f shell, its levels are less sure, since its structures and spins come from semilocal functionals, and a hybrid too can misplace such a shell. At a charge of −1 the extra electrons spread widely from each of the search's usual starting structures that settled in PBEsol, whose conduction band lies too low. So four distorted starting structures were relaxed again at a k-point where that band lies 0.06 eV higher. None gave a settled structure with those electrons localised in the gap. A DX centre isn't ruled out."], "on_the_method": {"known_error": "Twenty donors' levels were 0.13 eV from measured ones on average, but the eight deeper than 0.1 eV were 0.3 off and the worst 1.2."}}, "run_times": {"this_property": ["Our DFT code, r²SCAN single point (10 atoms, 100 k-points): 6 s on 4 vCPUs (Intel Xeon).", "Our DFT code, HSE06 single point with band energies (10 atoms, 4×4×4 k-mesh, bands at 2 k-points): 18 s on 16 vCPUs (Intel Xeon).", "Our DFT code, r²SCAN single point with band energies (10 atoms, 6×6×6 k-mesh, bands at 4 k-points): 11 s on 4 vCPUs (Intel Xeon).", "Our DFT code, r²SCAN DFPT Γ-point phonons, permittivity and Born charges with their ground state (10 atoms, 100 k-points, further k-points of its own for the field's response): 15 s on 16 vCPUs (Intel Xeon).", "pydefect, finite-size charge corrections, 10 runs: 2 to 3 s each on 4 vCPUs (AMD EPYC), summing to 22 s.", "Its runs, timed or not, include those on the perfect crystal, and the semilocal search for the defect's structures."]}}